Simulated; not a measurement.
{"formula": "CuZnAs2O7", "space_group": "P2_1/c", "property": "orbital make-up of the electronic states", "method": {"name": "r²SCAN+U (U = 3 eV on Cu), with Löwdin's projections of the states", "program": "our DFT code", "known_error": "In our tests on eleven compounds of Cr to Ni, VASP's U, which acts on other orbitals than our DFT code's, gave the d states 1 to 9 points more of the valence edge, in one made the lowest empty state another band's, and moved the d states' centre up by up to 0.4 eV and the anion's p down by up to 0.6 in the five where those were compared, while another choice of orbitals often changes a share by 10 to 60% of itself."}, "notes": ["Our DFT code projects the states on free atoms' orbitals, made orthogonal by Löwdin's method, and our own script averages over energy, so counts and shares are approximate.", "A shell's centre is the mean energy of the middle 80% of its filled states, over all its element's atoms, and its marks are the means around their 10% and 90% points. Its count includes its share of the bonds, so a formally empty shell has one too.", "What a shell has below the lowest energy that is counted, as in the 2s bands of N, O and F, is left out, so its count can be short.", "In our tests against measurement (in arXiv:1505.05245 and arXiv:2007.11150), r²SCAN put the d states of Zn and Cd 1.6 to 3.2 eV too high.", "Energies are from the valence-band top, and states are counted down to −12 eV, or −17 for Zn 3d and As 4s. A shell may have gaps between its marks, so its centre is a mean and needn't be a level. Weight in a distant band can pull a mark far out, and the centre too.", "The U lowers the filled states of the shell that it acts on and raises the empty ones, so these figures depend on its size.", "The shares of the highest filled and the lowest empty state are means over any states that are degenerate with them. Those within 0.3 eV can differ, since a flatter band nearby can outweigh that state.", "The rest of the states lies in shells that aren't named, such as most elements' outer s, or in no orbital, as between the atoms. Most metals' empty p shells aren't projected on, so their neighbours' counts and shares take in part of that weight.", "The remaining notes are on the crystal's structure and ground state.", "In our tests on ten oxides and oxychlorides of divalent Cu, the gap in r²SCAN with a U missed measured ones by 0.4 eV on average, and was from 1.0 too narrow to 0.4 too wide.", "r²SCAN+U can choose the wrong magnetic order, or give one to a crystal that really has none."], "caution": "The crystal's structure or ground state is in some doubt; see the notes after the results.", "values": {"filled_shells": {"Cu 3d": {"electrons_per_atom": 9.2, "centre_eV": -2.98, "lower_mark_eV": -5.2, "upper_mark_eV": -0.9}, "Zn 3d": {"electrons_per_atom": 9.9, "centre_eV": -3.88, "lower_mark_eV": -5.2, "upper_mark_eV": -1.9}, "As 4s": {"electrons_per_atom": 0.5, "centre_eV": -9.07, "lower_mark_eV": -10.3, "upper_mark_eV": -5.3}, "As 4p": {"electrons_per_atom": 1.2, "centre_eV": -5.09, "lower_mark_eV": -7.5, "upper_mark_eV": -2.1}, "O 2p": {"electrons_per_atom": 5.1, "centre_eV": -2.78, "lower_mark_eV": -6.6, "upper_mark_eV": -0.5}}, "shares_within_0.3_eV_of_the_valence_band_top_percent": {"O 2p": 77, "Cu 3d": 15, "Zn 3d": 5, "As 4p": 1, "the rest": 2}, "shares_within_0.3_eV_of_the_conduction_band_bottom_percent": {"Cu 3d": 70, "O 2p": 22, "As 4p": 2, "As 4s": 1, "the rest": 6}, "shares_of_the_highest_filled_state_percent": {"O 2p": 75, "Cu 3d": 14, "Zn 3d": 8, "the rest": 2}, "shares_of_the_lowest_empty_state_percent": {"Cu 3d": 70, "O 2p": 20, "As 4p": 2, "As 4s": 2, "the rest": 7}}, "structure": {"cell": {"a": 7.123, "b": 8.408, "c": 9.586, "beta": 112.35}, "sites": [["Cu", "4e", 0.2038, 0.0644, 0.3347], ["Zn", "4e", 0.2661, 0.0651, 0.8922], ["As", "4e", 0.0391, 0.7263, 0.9688], ["As", "4e", 0.4543, 0.7368, 0.2671], ["O", "4e", 0.0041, 0.0761, 0.6551], ["O", "4e", 0.0617, 0.599, 0.3956], ["O", "4e", 0.1318, 0.2373, 0.4488], ["O", "4e", 0.2668, 0.661, 0.1043], ["O", "4e", 0.3448, 0.246, 0.2858], ["O", "4e", 0.3983, 0.5876, 0.8168], ["O", "4e", 0.4842, 0.5943, 0.3958]], "relaxed_in": "r²SCAN+U (U = 3 eV on Cu)", "starting_structure": "a calculated one from the Materials Project"}, "ground_state": {"method": "r²SCAN+U", "program": "our DFT code", "energy_above_hull_meV_per_atom": 12, "magnetic_order": "antiferromagnetic"}, "notes_on_the_results": {"notes": ["The remaining notes are on the crystal's structure and ground state.", "The crystal's relaxation moved far from the starting structure.", "The electrons with a U may settle in several states, and this is the lowest that a search found in this cell."]}, "run_times": {"this_property": ["Our DFT code, r²SCAN+U single point with density of states (44 atoms, 36 k-points, 441-point k-mesh for the density of states, spin-polarised): 11 min on 16 vCPUs (AMD EPYC)."]}}